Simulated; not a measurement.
{"formula": "Co2FeSnO6", "space_group": "R3", "property": "band gap", "method": {"name": "HSE06, without phonons or spin–orbit coupling, but for the values that name the coupling", "program": "dft", "known_error": "In our tests on 44 magnetic insulators of 3d metals, HSE06 missed the measured gap, mostly an edge of absorption, by 0.7 eV on average, and was usually too wide."}, "notes": ["The least direct gap is taken within one spin.", "HSE06's band edges were sought on its k-mesh, at points where the ground state's bands lie at or near their edges, and where its own levels pointed to a narrower gap. So a place that symmetry doesn't fix is usually taken from those bands, and is only rough.", "Excitations within a partly filled d shell can absorb light far below this gap.", "That is with the moments along c, and is only an estimate, since a magnet's band edges may be other states in the two methods.", "Coordinates of k are in the reciprocal axes of the conventional cell.", "The remaining notes are on the crystal's structure and ground state.", "r²SCAN+U can choose the wrong magnetic order, or give one to a crystal that really has none."], "values": {"band_gap_eV": 3.0, "gap_type": "between opposite spins", "valence_top_at": "near k = (0.39, −0.02, 1.4)", "conduction_bottom_at": "zone-boundary point k = (0, 0.5, 1)", "least_direct_gap_eV": 3.32, "least_direct_gap_at": "near k = (0.28, 0.28, 0.2)", "band_gap_with_spin_orbit_eV": 3.0, "sizes_of_the_largest_moments_within_atomic_spheres_μB": {"Fe": 4.02, "Co": 2.56}}, "structure": {"cell": {"a": 5.094, "c": 13.772}, "sites": [["Co", "3a", 0, 0, 0], ["Co", "3a", 0, 0, 0.4843], ["Fe", "3a", 0, 0, 0.6951], ["Sn", "3a", 0, 0, 0.2019], ["O", "9b", 0.0125, 0.3677, 0.2622], ["O", "9b", 0.0435, 0.6731, 0.7565]], "relaxed_in": "r²SCAN+U (U = 2.3 eV on Co and 2.5 eV on Fe)", "starting_structure": "a calculated one from the Alexandria database"}, "ground_state": {"method": "r²SCAN+U", "program": "dft", "energy_above_hull_meV_per_atom": 84, "band_gap_eV": 2.18, "band_gap_with_spin_orbit_eV": 2.19, "magnetic_order": "ferrimagnetic"}, "notes_on_the_results": {"notes": ["The valence top is in the majority spin, and the conduction bottom in the other.", "Spin–orbit coupling doesn't change the gap in r²SCAN+U on this structure, and so is taken not to change HSE06's."]}, "run_times": {"this_property": ["HSE06 single point with band energies (10 atoms, 4×4×4 k-mesh, bands at 3 k-points, spin-polarised): 41 s on 16 vCPUs (AMD EPYC)."]}}